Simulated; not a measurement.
{"title": "A matched pair for the selective deposition of Ru: Ru(tmm)(CO)₃, with no inhibitor, on Ru(0001) and on chlorinated HfO₂", "precursor": "Ru(tmm)(CO)₃ [tricarbonyl(trimethylenemethane)ruthenium]", "co-reactant": "H₂ [hydrogen]", "series": ["Selective deposition: each precursor, with no inhibitor, on two surfaces. The first is bare Ru(0001), and the second is chlorinated monoclinic HfO₂(-111), with 2.3 terminal Cl and 6.9 bridging Cl per nm²", "Selective deposition: Ru(tmm)(CO)₃ [tricarbonyl(trimethylenemethane)ruthenium], with no inhibitor, on two surfaces. The first is bare Ru(0001), and the second is each member in turn"], "method": "Plane-wave PAW DFT, on periodic slabs. Learned potentials quenched any glass and proposed the poses and paths, and r²SCAN+rVV10 refined the lowest, so it gives the structures, bond lengths and charges. The other functionals' energies are single points on those structures, with hybrids only where the slab has a gap. A lower pose or path may exist, and only a few sorts of first reaction were searched.", "known_errors": "Such calculations failed our test of whether they predict a measured selectivity. A kinetic rule, which we fixed beforehand, turned their energies into a call of growth on one surface, on the other, or with no selectivity. It was right for 22 of 50 published cases (44%), where always saying “no selectivity” is right for 25. Of the 25 selective cases it got 6 and had 3 backwards, and it called 9 of the other 25 selective. Where all the functionals agreed it was right for 19 of 38. On 24 further cases it got 11, as does that same guess. This tests the slabs, the energies and that rule together, and says nothing of any one energy's accuracy. The simpler comparisons of rates that are given here weren't tested themselves, and neither they nor the methods' agreement should be read as a forecast of whether or where a film grows. Each surface is one small, ideal patch, which is taken to stay as it is. A rate is that of the most reactive site that was found, however scarce, so a face with few such sites can seem as reactive as one with many. Steps, grain boundaries, dirt, later reactions, the precursor's decomposition in the gas and the growth of nuclei are left out, so a ratio of first steps' rates isn't a film's selectivity. This method's transition states missed our check against measurements: r²SCAN+rVV10 put 18 of 19, mostly of small molecules on silicon and metals, lower against the gas than experiments do, and was off by 0.38 eV on average (76% of their mean size, or 3.7 decades in a rate at 250 °C), and rev-vdW-DF2 by 0.30 eV (59%). A second check judged r²SCAN+rVV10's mean errors by pass marks that we fixed beforehand. Its measurements are mostly of small molecules, and its desorptions mostly of weakly bound ones, near 200 K. The 55 free-energy barriers to desorption from metals were 22% off, mostly too high, which passes, but is no better than guessing one value for all (rev-vdW-DF2 was 30% off, mostly too low, and misses). Without Au and Ag r²SCAN+rVV10's error is 32%, which would miss. The 31 on bare oxides and graphite were 18% off, which passes (rev-vdW-DF2 was 29% off, and misses). The 20 prefactors of desorption were 1.5 decades off, mostly too high, which only just passes, but is no better than guessing one value for all. The 16 free-energy barriers to a first reaction on metals were 26% off, mostly too low, which misses (rev-vdW-DF2 was 26% off, mostly too low, and misses). The 14 free-energy barriers to a layer's decomposition on metals were 51% off, mostly too high, which misses, and is no better than guessing one value for all (rev-vdW-DF2 was 50% off, and misses). The worst was four times too high, in a perfect layer that left its fragments no free site, and 3 more layers gave no value. The 10 chances that a precursor reacts at a collision were 4.2 decades off, too high in 8, which misses, and is no better than guessing one value for all (rev-vdW-DF2 was 4.0 decades off, too high in 8, and misses). About half of those references are our estimates from the dose that saturates a face, whereas the calculation is for its best site. The 12 chances that H₂ or CH₄ reacts at a collision with a metal were 1.6 decades off, too high in 12, which passes (rev-vdW-DF2 was 1.0 decades off, too high in 10, and passes). The 43 full layers' densities were 27% off, which misses. On metals the outcome was right for 42 of 43 molecules that react on heating, and 18 of 27 that leave whole, which misses. Another 5 of its slowest cases hadn't ended. No rate was checked for a precursor of Mo, Ru or Hf, on a native oxide, or for any precursor on a layer.", "definitions": "Energies are electronic ones, in eV, with no zero-point term. A binding energy, a top and a reaction energy count from the surface and the molecule apart, and are negative where they lie lower. A reaction's top is its highest saddle, or what stands in for one, and its products may lie higher still. Its barrier is that top above the whole molecule's bound state, as it's given. No barrier was searched between that state and the gas or a path's start, so the desorption barrier is taken as the binding's size. A reaction's values are those of the site where its path was followed, and its product may lie lower at another. A table of the fastest reaction's rates takes each method's own fastest at each temperature. A star marks what is bound to the surface, and ·H a molecule or ligand that has taken up a hydrogen.", "rates": {"about": "Rates are by transition-state theory, from each named method's energies on r²SCAN+rVV10's structures, with a value for each temperature. The spread is the range of the methods' logarithms. rev-vdW-DF2 and optB88-vdW are close kin, so their agreement shows little. Gases are ideal, with their translation, rigid rotation, symmetry number and spin. Calculated vibrations are r²SCAN+rVV10's harmonic ones, of the whole molecule and of the surface's light atoms that it engages. A small imaginary one counts as real, and any under 50 cm⁻¹ is raised to that. Estimated vibrations come from a rule of ours, which turns a gas's rigid motions into soft vibrations and is fitted to calculated ones, so their prefactors are only typical ones. On 919 calculated states, most of them outside that fit, it misses the free energy's thermal part by 12% on average (about 13-fold in a rate at 280 °C), and by far more with bulky ligands, so it's shifted to match a like calculated state where there is one. Every site is taken to cover 0.2 nm², to match the calculated one, to ignore its neighbours and to trap each molecule that strikes it while it's empty. Desorption follows from that by detailed balance. “At once” marks a constant over kT/h, about 10¹³ s⁻¹, where this theory fails and no spread is given. A reaction's rate is how fast an unreacted site is converted for good, if that were its only reaction. A product can fall back until its by-product leaves, or until a further step uses it up, which is assumed to take a second. Only the time that a site spends unreacted is counted, so a rate can exceed that step's. An H atom that splits off an arriving molecule on a metal is assumed not to return. The rate includes the wait for a molecule, so it can't exceed the collisions, and methods that all reach that limit may still differ on the barrier. Tunnelling, other conformers and a weakly bound molecule's free gliding are left out, so the spread isn't the whole error. These are single steps on an ideal face, and not rates of growth.", "celsius": [150, 250, 350], "pressures_Pa": {"precursor": 10, "co-reactant": 100}}, "surfaces": {"Ru(0001)": {"is": "bare Ru(0001)", "work_function_eV": {"r²SCAN+rVV10": 5.15}}, "chlorinated HfO₂": {"is": "chlorinated monoclinic HfO₂(-111), with 2.3 terminal Cl and 6.9 bridging Cl per nm²", "note": "Its Cl are crowded, as close as about 3 Å, so taking one off also releases strain.", "slab's_band_edges_from_the_vacuum_eV": {"r²SCAN+rVV10": {"highest_filled": -7.85, "lowest_empty": -4.2}, "HSE06-D3(BJ)": {"highest_filled": -8.45, "lowest_empty": -3.81}}}}, "precursor_on_the_clean_surfaces": {"Ru(0001)": {"cell": "1.01 nm², 64 atoms before the gas, 3×3 k-points and 540 eV", "doubts": ["Some of these results are doubtful; see the notes after them."], "whole_molecule": {"held_by": "10 bonds between its C and the face's Ru, 3 bonds between its Ru and the face's Ru and 1 bond between its O and the face's Ru", "shortest_distances_Å": {"its C to the face's Ru": 2.0, "its Ru to the face's Ru": 2.66, "its O to the face's Ru": 2.19}, "its_most_stretched_bond": "Ru–C, by 61%", "bader_charge_of_the_bound_molecule_e": -1.39, "binding_energy_eV": {"r²SCAN+rVV10": -4.17, "rev-vdW-DF2": -3.54, "optB88-vdW": -3.2, "spread": "0.97 eV (23%)"}, "vibrations": "calculated", "desorption": {"log10_prefactor_per_second_at_250_C": 18.9, "log10_rate_constant_per_second": {"r²SCAN+rVV10": [-32.3, -22.5, -15.8], "rev-vdW-DF2": [-24.7, -16.3, -10.7], "optB88-vdW": [-20.7, -13.1, -8.0], "spread": [11.6, 9.4, 7.8]}}}, "fastest_reaction_by_r²SCAN+rVV10_at_250_C": {"equation": "Ru(tmm)(CO)₃ → C₇H₅O₃Ru* + H*, by C–H scission", "doubts": ["Its top is the highest structure on the lowest way through all that DFT's search calculated, and may be no true saddle.", "Some of these results are doubtful; see the notes after them."], "sort": "scission of one of its C–H bonds", "lengths_at_its_top_Å": {"C–H, parting": 1.57}, "bader_charge_of_the_gas's_atoms_at_its_end_e": -1.74, "barrier_eV": {"r²SCAN+rVV10": 0.26, "rev-vdW-DF2": 0.26, "optB88-vdW": 0.31, "spread": "0.05 eV (19%)"}, "top_eV": {"r²SCAN+rVV10": -3.91, "rev-vdW-DF2": -3.27, "optB88-vdW": -2.89, "spread": "1.02 eV (26%)"}, "reaction_energy_eV": {"r²SCAN+rVV10": -4.55, "rev-vdW-DF2": -3.88, "optB88-vdW": -3.49, "spread": "1.06 eV (23%)"}, "vibrations": "calculated", "log10_prefactor_per_second_at_250_C": 13.1, "notes_on_the_results": {"doubts": ["An approximate top stands in for its transition state, so its rate is rough."]}}, "log10_rate_of_the_fastest_reaction_per_site_per_second": {"r²SCAN+rVV10": [4.2, 4.2, 4.1], "rev-vdW-DF2": [4.2, 4.2, 4.1], "optB88-vdW": [4.2, 4.2, 4.1], "spread": [0.0, 0.0, 0.0]}, "other_reactions": [{"equation": "Ru(tmm)(CO)₃ → Ru(tmm)(CO)₂* + CO*", "doubts": ["Some of these results are doubtful; see the notes after them."], "r²SCAN+rVV10": {"top_eV": -3.94, "reaction_energy_eV": -4.26}, "notes_on_the_results": {"doubts": ["At 250 °C its product mostly falls back.", "Its top has no imaginary vibration among the atoms that were moved, so it's very flat, or needs more of the face to move.", "Its reaction energy is that of a lower form of the product, to which no way was calculated."]}}], "notes_on_the_results": {"doubts": ["The bound molecule has a bond far longer than in the gas (Ru–C, by 61%), so it's only loosely called whole. Its binding, and the barriers that count from it, are those of a molecule that has already opened or partly come apart."]}}, "chlorinated HfO₂": {"cell": "1.31 nm², 120 atoms before the gas, 1×1 k-points and 540 eV", "whole_molecule": {"held_by": "no bond or hydrogen bond, going by distances", "shortest_distances_Å": {"its H to the face's Cl": 2.83}, "bader_charge_of_the_bound_molecule_e": -0.01, "binding_energy_eV": {"r²SCAN+rVV10": -0.51, "rev-vdW-DF2": -0.43, "optB88-vdW": -0.62, "HSE06-D3(BJ)": -0.62, "ωB97M-V": -0.58, "spread": "0.19 eV (37%)"}, "vibrations": "calculated", "desorption": {"log10_rate_constant_per_second": {"r²SCAN+rVV10": [12.1, "at once", "at once"], "rev-vdW-DF2": ["at once", "at once", "at once"], "optB88-vdW": [10.8, 12.0, 12.8], "HSE06-D3(BJ)": [10.8, 12.0, 12.8], "ωB97M-V": [11.4, 12.5, "at once"]}}}, "fastest_reaction_by_r²SCAN+rVV10_at_250_C": {"equation": "Ru(tmm)(CO)₃ → Ru(tmm)(CO)₂* + CO", "sort": "loss of its CO to the gas", "lengths_at_its_top_Å": {"Ru–C, parting": 2.89, "Ru–Cl, forming": 3.03}, "barrier_eV": {"r²SCAN+rVV10": 1.9, "rev-vdW-DF2": 1.85, "optB88-vdW": 1.78, "HSE06-D3(BJ)": 1.96, "spread": "0.18 eV (9%)"}, "top_eV": {"r²SCAN+rVV10": 1.39, "rev-vdW-DF2": 1.42, "optB88-vdW": 1.15, "HSE06-D3(BJ)": 1.35, "spread": "0.27 eV (19%)"}, "reaction_energy_with_the_by_product_in_the_gas_eV": {"r²SCAN+rVV10": 1.17, "rev-vdW-DF2": 1.2, "optB88-vdW": 0.99, "HSE06-D3(BJ)": 0.95, "spread": "0.25 eV (21%)"}, "desorption_barrier_of_the_by_product_eV": {"r²SCAN+rVV10": 0.2, "rev-vdW-DF2": 0.19, "optB88-vdW": 0.26, "HSE06-D3(BJ)": 0.25, "spread": "0.07 eV (35%)"}, "vibrations": "calculated", "log10_prefactor_per_second_at_250_C": 14.1}, "log10_rate_of_the_fastest_reaction_per_site_per_second": {"r²SCAN+rVV10": [-16.2, -12.9, -10.7], "rev-vdW-DF2": [-16.5, -13.2, -10.9], "optB88-vdW": [-13.4, -10.6, -8.7], "HSE06-D3(BJ)": [-15.7, -12.5, -10.3], "spread": [3.1, 2.6, 2.2]}}}, "co_reactant_on_the_clean_surface": {"Ru(0001)": {"cell": "1.01 nm², 64 atoms before the gas, 3×3 k-points and 510 eV", "doubts": ["Some of these results are doubtful; see the notes after them."], "whole_molecule": {"held_by": "2 bonds between its H and the face's Ru", "shortest_distances_Å": {"its H to the face's Ru": 1.7}, "its_most_stretched_bond": "H–H, by 28%", "bader_charge_of_the_bound_molecule_e": -0.07, "binding_energy_eV": {"r²SCAN+rVV10": -0.68, "rev-vdW-DF2": -0.51, "optB88-vdW": -0.43, "spread": "0.25 eV (37%)"}, "vibrations": "calculated", "desorption": {"log10_prefactor_per_second_at_250_C": 14.7, "log10_rate_constant_per_second": {"r²SCAN+rVV10": [7.1, 8.5, 9.5], "rev-vdW-DF2": [9.1, 10.2, 10.9], "optB88-vdW": [10.1, 11.0, 11.6], "spread": [3.0, 2.5, 2.1]}}}, "fastest_reaction_by_r²SCAN+rVV10_at_250_C": {"equation": "H₂ → H* + H*", "doubts": ["Some of these results are doubtful; see the notes after them."], "sort": "scission of its H–H bond", "lengths_at_its_top_Å": {"H–H, parting": 1.17}, "bader_charge_of_the_gas's_atoms_at_its_end_e": -0.56, "barrier_eV": {"r²SCAN+rVV10": 0.02, "rev-vdW-DF2": 0.03, "optB88-vdW": 0.04, "spread": "0.02 eV"}, "top_eV": {"r²SCAN+rVV10": -0.66, "rev-vdW-DF2": -0.48, "optB88-vdW": -0.38, "spread": "0.28 eV (42%)"}, "reaction_energy_eV": {"r²SCAN+rVV10": -1.38, "rev-vdW-DF2": -1.17, "optB88-vdW": -1.04, "spread": "0.34 eV (25%)"}, "vibrations": "calculated", "notes_on_the_results": {"doubts": ["By r²SCAN+rVV10 at 250 °C its H could return within a second, so its rate holds only if that H is carried off."]}}, "log10_rate_of_the_fastest_reaction_per_site_per_second": {"r²SCAN+rVV10": [6.3, 6.2, 6.2], "rev-vdW-DF2": [6.3, 6.2, 6.2], "optB88-vdW": [6.3, 6.2, 6.2], "spread": [0.0, 0.0, 0.0]}, "notes_on_the_results": {"doubts": ["The bound molecule has a bond far longer than in the gas (H–H, by 28%), so it's only loosely called whole."]}}}, "comparison": {"about": "These are calculated steps on ideal slabs, and no forecast of whether or where a film grows, even where the methods agree. A rule that we built on such steps called 22 of 50 published cases of selective deposition rightly (44%), where always saying “no selectivity” gets 25. What follows comes from the same states as the rates above. The precursor's uptake is how often an empty site gains it for at least a second. Where the bound molecule stays that long, every collision is assumed to count, less any that a calculated saddle before that state turns back. Otherwise it's the collisions times the chance of its likeliest reaction that leaves its central atom there. It has a range where a product can fall back or carry that atom off, or where the whole molecule, if it ignored its neighbours, would fill most sites but leaves within a second, as the further step that uses that state up takes a second or no time. Where r²SCAN+rVV10 has a by-product leave within that second, its calculated exit is the further step, and gives no range.", "log10_of_the_precursor's_uptake_on_Ru(0001)_over_that_on_chlorinated HfO₂": {"r²SCAN+rVV10": [20.4, 17.1, 14.8], "rev-vdW-DF2": [20.8, 17.4, 15.0], "optB88-vdW": [17.6, 14.8, 12.9], "spread": [3.2, 2.6, 2.1]}, "at_250_C": "By r²SCAN+rVV10, on Ru(0001) the precursor binds by 4.2 eV and stays, and is assumed to be taken up at every collision, which is an upper limit, as any barrier on its way in is left out. On Ru(0001) its bound state already has a bond far longer than in the gas, and so is partly reacted. On chlorinated HfO₂ the precursor is taken up by reacting (Ru(tmm)(CO)₃ → Ru(tmm)(CO)₂* + CO), at under 10^-10 s⁻¹. Its calculated uptake is at least tenfold faster on Ru(0001) by all 3 methods."}}